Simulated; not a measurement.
{"step": "Al(CH3)2Cl* → Al(CH3)Cl* + CH3*", "face": "Mo(321)", "about": "Part of a network of reactions for the thermal atomic layer deposition of Mo on itself. The slab was cut from the crystal at rev-vdW-DF2's lattice (a = 3.149 Å), and is 8.2 Å thick, with its lowest 45% of atoms held. It has narrow (110) terraces, between close-packed steps. In rev-vdW-DF2's tests of this slab with Cl, CO and an adatom, a finer k-mesh than the energies' moved an energy of adsorption by up to 0.02 eV (0.9%), a wider cell (where the site was the same) by 0.010 eV (0.5%), and more held layers by 0.007 eV (0.4%), where the percentages are of those energies' mean size.", "method": "Plane-wave PAW DFT in our DFT code. rev-vdW-DF2 made the structures and vibrations, from starts that learned potentials proposed, and r²SCAN+rVV10, optB88-vdW and RPBE are single points on those structures. optB88-vdW is close kin to rev-vdW-DF2, so their agreement shows little, and RPBE has no dispersion, so it binds large fragments too weakly. A star marks what is adsorbed. Each fragment is alone in its cell on a clean face, where a film that grows is crowded and rough. Energies are electronic, with no zero-point energy unless they say so. The slab is Mo66, with its lowest 30 atoms held, in a cell of 1.11 nm² by 25 Å, with a dipole correction. Its k-mesh is 2×2 shifted for structures and 3×3 for energies, which are extrapolated from a Gaussian smearing of 0.2 eV. Each energy had a search for lower electronic states. rev-vdW-DF2's also tested for a magnet, and the other methods have spin only where it found one. Wavenumbers are with the slab held still, so by the reduced mass the stretch of a bond to one of its atoms is too low, by up to about half where that atom is much the lighter. Reactants and products are each at their lowest found, and apart, from runs that aren't among those timed here. For a metal complex that any cycle doses, a whole silane, H2, O2, O3 and N2O, that is only among the forms in which it lands from the gas. Free molecules and solids were relaxed in rev-vdW-DF2 too, in cells and meshes of their own, and each method has one cutoff for them and the slab. Atoms count as bonded within 1.22 times the sum of their covalent radii plus 0.1 Å, and hollows of different stacking aren't told apart.", "search": "The learned potential PET-MAD began 18 scans and 40 guesses with the bonds half made, and refined the lowest, which it also tried at 24 other places. Another learned potential climbed from 32 copies of the lowest tops. DFT tried 3 of the lowest paths, and a lower one may exist. Moves between sites and conformers are taken to be faster than the step. One calculator jumped between all these structures, which is the likely cause of any warning on its trajectory's energy.", "known_errors": ["Against 15 barriers of small molecules on Ru, Rh, Ir and NiAl, derived from measurements (three are those of functionals that match molecular beams, one of them RPBE), the mean absolute error was 0.41 eV (46% of the mean size) in rev-vdW-DF2, 0.50 (55%) in r²SCAN+rVV10, 0.35 (39%) in optB88-vdW and 0.16 (18%) in RPBE. On average rev-vdW-DF2 put the 7 from the gas 0.56 eV (77%) too low, the 5 splittings on the surface 0.29 eV (31%) too low and the 3 recombinations 0.28 eV (22%) too high. In rev-vdW-DF2, 29 differences between them of over 0.2 eV (0.87 on average) were 58% off, and 86% had the right sign. So rev-vdW-DF2 missed our pass mark (0.2 eV and 25%, with differences under 50% off and 85% right in sign). RPBE met it. Trends between faces are barely tested. No measured case had a halogen, a precursor or a large ligand, or was on Mo or a silicide.", "In all 26 whole reactions that were checked against tabulated enthalpies (of metal halides, carbonyls and RuO₄), all four methods put the way from the gaseous precursor to the film too far uphill, by a mean 1.6 to 1.9 eV a molecule (47% to 57% of the mean size). Their spread doesn't show this error, and how it's shared among the steps is unknown.", "A random 162 steps were searched again on PET-MAD alone, about three times as hard and from another seed. In rev-vdW-DF2 its top was over 0.1 eV lower (about 14% of a typical barrier) in 24, and that much higher in 11. Only 10 of the lower ones were converged saddles that lead to the products, and those were at most 0.5 eV lower.", "As a test of the program alone, VASP made r²SCAN+rVV10 single points on the same structures for 1099 steps of smaller fragments without spin. Its barriers differed from our DFT code's by a mean 0.004 eV (0.6% of their mean size), and by at most 0.03."], "outcome": "The top is a saddle that was converged on DFT's forces, with a negative curvature along its mode. DFT relaxations from its two sides gave the structures before and after it. Those could stop at 0.05 eV/Å, so either may be a shelf and no true minimum.", "top_above_the_reactants_eV": {"optB88-vdW": 0.33, "RPBE": 0.34}, "top_above_the_free_molecule_eV": {"r²SCAN+rVV10": -2.84, "optB88-vdW": -2.31, "RPBE": -1.06, "signs": "agree"}, "reaction_energy_eV": {"rev-vdW-DF2": -0.55, "r²SCAN+rVV10": -0.63, "optB88-vdW": -0.5, "RPBE": -0.68, "range": "0.18 eV, 31% of their mean size (0.13 eV without RPBE)", "signs": "agree"}, "rates": {"about": "By transition-state theory, at kT/h over the highest in free energy of the top and the two sides, with no tunnelling, diffusion or count of equivalent paths. Where two fragments meet, a constant is per site, and is to be multiplied by both coverages. The adsorbate's atoms vibrate harmonically on a rigid slab, with imaginary modes and those under 50 cm⁻¹ raised to that, which understates the entropy of what is loosely bound.", "°C": [200, 300, 400], "forward": {"rev-vdW-DF2_zero_point_change_to_the_top_eV": -0.02, "rev-vdW-DF2_prefactor_over_the_top_at_300_°C_per_s": "4.6e+12", "log10_rate_constant_per_s": {"rev-vdW-DF2": [9.8, 10.3, 10.7], "r²SCAN+rVV10": [9.8, 10.3, 10.7], "optB88-vdW": [9.4, 10.0, 10.4], "RPBE": [9.3, 9.9, 10.3], "range": [0.5, 0.4, 0.4], "range_without_RPBE": [0.4, 0.3, 0.3]}}, "backward": {"rev-vdW-DF2_zero_point_change_to_the_top_eV": -0.01, "rev-vdW-DF2_prefactor_over_the_top_at_300_°C_per_s": "1.1e+12", "log10_rate_constant_per_s": {"rev-vdW-DF2": [3.2, 4.8, 5.8], "r²SCAN+rVV10": [2.3, 4.0, 5.2], "optB88-vdW": [3.3, 4.8, 5.9], "RPBE": [1.3, 3.2, 4.5], "range": [2.0, 1.6, 1.4], "range_without_RPBE": [1.0, 0.8, 0.7]}}, "from_the_gas": {"about": "Of an ideal gas that is trapped at every collision, and then either leaves or takes this step, on 15 sites a nm².", "collisions_per_site_and_s_at_10_Pa": [8400.0, 7600.0, 7000.0], "log10_chance_per_collision": {"rev-vdW-DF2": [0.0, 0.0, 0.0], "r²SCAN+rVV10": [0.0, 0.0, 0.0], "optB88-vdW": [0.0, 0.0, 0.0], "RPBE": [0.0, 0.0, 0.0], "range": [0.0, 0.0, 0.0], "range_without_RPBE": [0.0, 0.0, 0.0]}}}, "in_rev-vdW-DF2": {"apart": {"Al(CH3)2Cl*": "Al to 5 Mo; C to 1 Mo; Cl to 2 Mo", "Al(CH3)Cl*": "Al to 6 Mo; C to 1 Mo; Cl to 1 Mo", "CH3*": "C to 2 Mo"}, "along_the_path": {"before": {"parting_Al1–C6_Å": 2.02, "bonded": "Al to 5 Mo; C to 1 Mo (×2); Cl to 2 Mo"}, "top": {"eV_against_the_top_on_the_structures_mesh": 0.0, "parting_Al1–C6_Å": 2.43, "bonded": "Al to 5 Mo; C to 1 Mo; Cl to 2 Mo"}, "after": {"eV_against_the_top_on_the_structures_mesh": -1.16, "parting_Al1–C6_Å": 3.59, "bonded": "Al to 6 Mo; C to 3 Mo; Cl to 3 Mo"}}, "at_the_top": {"bonds_to_the_slab_Å": {"Al1–Mo(s)": [2.64, 2.65, 2.76, 3.19, 3.2], "C6–Mo(s)": [2.33], "Cl10–Mo(s)": [2.54, 2.67]}, "own_bonds_Å": {"Al1–C2": 2.02, "Al1–C6": 2.43, "Al1–Cl10": 2.48}, "bader_charge_e": -0.45, "bader_charges_e": {"Al1": 1.62, "C2": -0.7, "C6": -0.51, "Cl10": -0.73}, "work_function_eV": {"clean": 4.45, "with_it": 4.17}, "d_band_centre_of_the_bonded_atoms_when_clean_eV": -0.19, "largest_move_of_a_slab_atom_Å": 0.1, "wavenumbers_cm-1": "143i 63 98 122 145 163 178 210 219 234 298 308 363 543 568 608 626 652 1207 1214 1313 1332 1372 1388 2595 2645 2813 2911 2934 3004", "structure_Å": "Al1 0.00 0.00 0.94; C2 -0.67 1.61 1.96; H3 -0.70 2.60 1.43; H4 -1.72 1.43 2.23; H5 -0.08 1.81 2.87; C6 2.27 0.51 1.65; H7 2.54 1.57 1.95; H8 1.58 0.26 2.49; H9 3.15 -0.12 1.87; Cl10 -1.38 -1.65 2.18; Mo(s) -0.94 -0.25 -1.51; Mo(s) 0.01 2.22 -0.71; Mo(s) 2.09 0.28 -0.66; Mo(s) -2.88 -1.04 0.06; Mo(s) -0.88 -2.95 0.05"}}, "notes": ["Past the top further bonds part, to give Al(CH3)* + CH3* + Cl*, so the path doesn't end at the equation's products, and any backward rate follows only from detailed balance."], "doubts": ["Some of these results are doubtful; see the notes after them."], "notes_on_the_results": {"doubts": ["On PET-MAD the molecule broke as it landed in 40 of 112 tries, so it probably also has a faster way to split than this one."]}, "run_times": ["a search for a fragment's poses with the learned potential PET-MAD (76 atoms): 933 s on 16 vCPUs (Intel Xeon).", "a search for a step's saddles with the learned potential PET-MAD (76 atoms): 1,133 s on 16 vCPUs (AMD EPYC).", "rev-vdW-DF2 search for a saddle and its ends in our DFT code, with the learned potential PET-MAD choosing the steps (76 atoms): 2,335 s on 16 vCPUs (AMD EPYC).", "rev-vdW-DF2 relaxation of a slab in our DFT code (66 atoms): 29 s on 16 vCPUs (AMD EPYC).", "rev-vdW-DF2 single point on a slab in our DFT code, with a search for lower electronic states, 3 runs (66 to 76 atoms): 16 to 432 s each on 16 vCPUs (AMD EPYC, Intel Xeon).", "r²SCAN+rVV10 single point on a slab in our DFT code, with a search for lower electronic states, 2 runs (66 to 76 atoms): 117 to 250 s each on 16 vCPUs (AMD EPYC, Intel Xeon).", "optB88-vdW single point on a slab in our DFT code, with a search for lower electronic states, 2 runs (66 to 76 atoms): 36 to 66 s each on 16 vCPUs (AMD EPYC).", "RPBE single point on a slab in our DFT code, with a search for lower electronic states, 2 runs (66 to 76 atoms): 34 to 47 s each on 16 vCPUs (AMD EPYC, Intel Xeon).", "searches for saddles and their ends with a learned potential, and not DFT (76 atoms): 28 s on one shared H100.", "rev-vdW-DF2 force constants of an adsorbate by finite differences in our DFT code, 2 runs (76 atoms): 729 to 1,072 s each on 16 vCPUs (Intel Xeon)."]}